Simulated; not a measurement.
{"formula": "Cs2Pt3Se4", "space_group": "Fmmm", "property": "Seebeck coefficient against doping and temperature", "of": {"carriers": "electrons"}, "method": {"name": "Boltzmann equation at a constant relaxation time, on HSE06's bands with spin–orbit coupling, as our own script fitted them to its levels and r²SCAN's", "program": "The DFT code and BoltzTraP2 26.3.1", "known_error": "In our only tests with gaps over 1 eV in r²SCAN, on three oxides and TiCoSb, whose gaps reach 2.2 eV, it fell short of all 14 measured coefficients, typically by a third."}, "notes": ["BoltzTraP2 interpolated the bands from 181 k-points that symmetry leaves distinct, and misses further points near the edges by about 1 meV.", "Each mass is that of one parabolic band with as many electrons and the same conductivity or Seebeck coefficient.", "The values without an axis are for grains of all orientations side by side.", "While one sign of carrier conducts, the coefficient depends on how the relaxation time changes with energy, and not on its length. The second set of values has scattering in proportion to the density of states, which in doped crystals missed measurements by more, nearly always falling short, and sometimes had the wrong sign.", "The highest power factor is sought among the dopings of 10¹⁷ to 10²¹ per cm³ that give the coefficient the carriers' own sign, and leave the Fermi level within 0.5 eV of the gap.", "Doping only moves the Fermi level in the static crystal's bands, which is crude at 10²¹ per cm³. Phonon drag and polarons are left out, and whether the crystal can be so doped or so heated isn't calculated.", "The remaining notes are on the crystal's structure and ground state.", "The gap in r²SCAN+rVV10 is typically 20 to 30% too narrow, by our tests."], "structure": {"cell": {"a": 6.613, "b": 11.379, "c": 13.627}, "sites": [["Cs", "8i", 0, 0, 0.3525], ["Pt", "4a", 0, 0, 0], ["Pt", "8e", 0.25, 0.25, 0], ["Se", "16m", 0, 0.1674, 0.1157]], "relaxed_in": "r²SCAN+rVV10", "starting_structure": "a calculated one from the Materials Project"}, "values": {"net_doping_per_cm3": [1e+18, 1e+19, 1e+20, 1e+21], "seebeck_coefficient_microvolt_per_K": {"300 K": [-615, -418, -235, -83], "600 K": [-708, -510, -314, -124], "900 K": [-742, -544, -346, -148]}, "seebeck_coefficient_with_scattering_by_density_of_states_microvolt_per_K": {"300 K": [-517, -321, -148, -67], "600 K": [-644, -446, -255, -96], "900 K": [-698, -500, -304, -118]}, "seebeck_coefficient_by_axis_microvolt_per_K": {"a": {"300 K": [-591, -394, -211, -73], "600 K": [-691, -493, -298, -117], "900 K": [-734, -535, -338, -145]}, "b": {"300 K": [-659, -461, -269, -85], "600 K": [-724, -525, -327, -127], "900 K": [-751, -552, -354, -153]}, "c": {"300 K": [-637, -440, -255, -96], "600 K": [-724, -526, -328, -131], "900 K": [-748, -550, -351, -148]}}, "conductivity_over_relaxation_time_1e18_per_ohm_m_s": {"300 K": [0.03, 0.3, 2.9, 25], "600 K": [0.026, 0.26, 2.5, 23], "900 K": [0.021, 0.21, 2.1, 19]}, "conductivity_over_relaxation_time_by_axis_1e18_per_ohm_m_s": {"a": {"300 K": [0.052, 0.52, 4.7, 33], "600 K": [0.037, 0.37, 3.6, 29], "900 K": [0.029, 0.29, 2.8, 24]}, "b": {"300 K": [0.019, 0.19, 2.0, 22], "600 K": [0.02, 0.2, 2.0, 19], "900 K": [0.018, 0.18, 1.8, 16]}, "c": {"300 K": [0.02, 0.2, 2.0, 21], "600 K": [0.02, 0.2, 2.0, 19], "900 K": [0.018, 0.18, 1.7, 16]}}, "fermi_level_above_the_conduction_band_bottom_eV": {"300 K": [-0.11, -0.05, 0.02, 0.12], "600 K": [-0.29, -0.17, -0.05, 0.11], "900 K": [-0.5, -0.32, -0.14, 0.07]}, "conductivity_mass_in_electron_masses": {"300 K": [0.93, 0.93, 0.96, 1.1], "600 K": [1.1, 1.1, 1.1, 1.3], "900 K": [1.3, 1.3, 1.3, 1.5]}, "seebeck_mass_in_electron_masses": {"300 K": [2.6, 2.6, 2.8, 2.9], "600 K": [2.6, 2.6, 2.6, 2.3], "900 K": [2.3, 2.3, 2.3, 2.0]}, "highest_power_factor_over_relaxation_time_1e10_W_per_m_K2_s": {"300 K": 22, "600 K": 39, "900 K": 44}, "doping_at_that_power_factor_per_cm3": {"300 K": 4e+20, "600 K": 5e+20, "900 K": 6e+20}, "seebeck_coefficient_at_that_power_factor_microvolt_per_K": {"300 K": -136, "600 K": -174, "900 K": -188}, "gap_of_these_bands_eV": 2.14}, "ground_state": {"method": "r²SCAN+rVV10", "program": "dft", "energy_above_hull_meV_per_atom": 0, "magnetic_order": "none"}, "notes_on_the_results": {"notes": ["The bands are r²SCAN's, corrected by a fit to HSE06's own levels at 50 k-points. Near the edges the fit misses a point that is left out of it by about 13 meV, on average.", "The bands have a gap of 2.14 eV, against a gap of 1.45 eV in r²SCAN with spin–orbit coupling.", "Within 0.3 eV of their bottom, the conduction bands have minima at a point near k = (0.4, 0.01, 0.99) (2 valleys), at a point near k = (0, 0.69, 1) (2 valleys, 0.04 eV higher) and at the zone-boundary point k = (0, 1, 0) (one valley, 0.25 eV higher). Here k is in the reciprocal axes of the conventional cell. Near the valence band's top the fit misses one of HSE06's own levels by 47 meV. Valleys with a barrier of under 15 meV between them count as one."]}, "run_times": {"this_property": ["r²SCAN single point, 2 runs (9 atoms): 9 s (32 k-points) and 20 s (189 k-points) on 4 vCPUs (AMD EPYC).", "r²SCAN single point with band energies, 3 runs (9 atoms, 32 k-points): from 14 s (bands at 32 k-points) to 22 s (bands at 74 k-points) on 4 vCPUs (AMD EPYC), summing to 51 s.", "r²SCAN+SOC single point with band energies, 6 runs (9 atoms, 32 k-points): from 10 s (bands at 16 k-points) to 27 s (bands at 67 k-points) on 16 vCPUs (AMD EPYC), summing to 95 s.", "r²SCAN+SOC single point with band energies (9 atoms, 32 k-points, bands at 8 k-points): 24 s on 4 vCPUs (AMD EPYC).", "Gaussian-process model of a hybrid's correction to the bands, 4 runs: 1 to 2 s each on 4 vCPUs (AMD EPYC), summing to 6 s.", "HSE06+SOC single point with band energies, 4 runs (9 atoms, 3×3×3 k-mesh, light settings): from 56 s (bands at 9 k-points) to 67 s (bands at 12 k-points) on 32 vCPUs (AMD EPYC), summing to 4.2 min.", "BoltzTraP2, band interpolation and Boltzmann transport (9 atoms, 9 bands, 181 irreducible k-points): 6 s on 4 vCPUs (AMD EPYC).", "BoltzTraP2, band interpolation and search for valleys (9 atoms, 9 bands, 181 irreducible k-points): 3 s on 4 vCPUs (AMD EPYC).", "Together these used 2.8 vCPU-hours."]}}